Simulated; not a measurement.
{"formula": "BaDy2CuO5", "space_group": "Pnma", "property": "relaxed structure and ground state", "method": {"name": "RPBE", "program": "our DFT code", "in_general": "The crystal is relaxed with density functional theory in our DFT code, a plane-wave PAW code, using RPBE, a GGA functional, with spin. DFT starts from a learned potential's guess (PET-MAD or PET-OMat) where that lies near the starting structure, and from the starting structure too where the guess goes far. A few collinear magnetic orders are tried wherever a moment survives, and the relaxation keeps the starting symmetry unless such an order lowers it. All this is at 0 K, for perfectly ordered crystals, without zero-point energy, spin–orbit coupling, a Hubbard U or long-range dispersion forces.", "caveats": ["Holding 4f in the core can leave false steps in formation energy against La and Lu, which keep it in the valence. We haven't measured them in RPBE. A frozen 4f shell overstates the lanthanides' contraction. In our r²SCAN tests against measured cells, insulators' volumes were typically 2% too large with Pr or Nd and 1 to 2% too small with Dy to Tm, against 0.5% too large with Y, La or Lu.", "Our PAW files hold the 4f electrons of Dy in the core, as those of a trivalent ion, so its 4f moments and levels are left out unless a method treats that shell by name."]}, "notes": ["Dy is calculated as trivalent, with its 4f electrons held in the core, so their moment and levels are left out. Its PAW file is pslibrary's, regenerated by Quantum ESPRESSO 7.5's atomic code with an added f projector that was set by agreement with VASP.", "Holding 4f in the core can leave false steps in formation energy against La and Lu, which keep it in the valence. We haven't measured them in RPBE. A frozen 4f shell overstates the lanthanides' contraction. In our r²SCAN tests against measured cells, insulators' volumes were typically 2% too large with Pr or Nd and 1 to 2% too small with Dy to Tm, against 0.5% too large with Y, La or Lu."], "structure": {"cell": {"a": 12.35, "b": 5.752, "c": 7.347}, "sites": [["Ba", "4c", 0.095, 0.25, 0.0657], ["Dy", "4c", 0.2142, 0.25, 0.6104], ["Dy", "4c", 0.4267, 0.25, 0.8955], ["Cu", "4c", 0.3382, 0.25, 0.2771], ["O", "4c", 0.4024, 0.25, 0.5851], ["O", "8d", 0.0696, 0.5054, 0.6576], ["O", "8d", 0.2286, 0.0039, 0.3533]], "relaxed_in": "RPBE", "starting_structure": "a measured one from the Crystallography Open Database", "before_relaxation": {"space_group": "Pnma", "cell": {"a": 12.248, "b": 5.66, "c": 7.173}, "sites": [["Ba", "4c", 0.0955, 0.25, 0.0704], ["Dy", "4c", 0.2111, 0.25, 0.6158], ["Dy", "4c", 0.4259, 0.25, 0.8961], ["Cu", "4c", 0.3406, 0.25, 0.285], ["O", "4c", 0.4005, 0.25, 0.5683], ["O", "8d", 0.0643, 0.5044, 0.6628], ["O", "8d", 0.2338, 0.0038, 0.3352]]}}, "values": {"volume_Å3_per_atom": 14.5, "density_g_per_cm3": 7.71, "formation_energy_eV_per_atom": -2.515, "band_gap_eV": 0.87, "least_direct_gap_eV": 0.89, "magnetic_order_without_4f_moments": "antiferromagnetic", "net_spin_moment_without_4f_moments_μB_per_formula_unit": 0.0, "largest_atomic_spin_moment_without_4f_moments_μB": 0.54}, "measured": ["Measured at an unlisted temperature: a = 12.248 Å, b = 5.660 Å and c = 7.173 Å (Kan et al., Journal of the European Ceramic Society 21, 2593, 2001; COD 1526528). The relaxed volume is 5.0% larger. In the measured cell, the relaxed fractional coordinates put every atom within 0.15 Å of its measured place."], "notes_on_the_results": {"notes": ["Relaxed BaDy₂CuO₅: space group Pnma, 36 atoms in the primitive cell, 14.50 Å³ per atom, 7.71 g/cm³", "Neighbours: Ba has 11 O at 2.62 to 3.35 Å. Dy1 has 7 O at 2.33 to 2.41 Å. Dy2 has 7 O at 2.30 to 2.43 Å and 1 Cu at 3.01 Å. Cu has 5 O (2 at 2.01, 2 at 2.04 and 1 at 2.40 Å) and 2 Dy at 2.89 and 3.01 Å [CuO₅ square pyramid]. O1 has 2 Dy at 2.30 and 2.33 Å, 1 Cu at 2.40 Å and 3 Ba (1 at 2.62 and 2 at 2.88 Å). O2 and O3 have 1 Cu at 2.01 to 2.04 Å, 3 Dy at 2.33 to 2.43 Å and 2 Ba at 3.03 to 3.35 Å. The shortest Dy–Dy distance is 3.36 Å, Ba–Cu 3.38 Å, Ba–Dy 3.65 Å and Ba–Ba 3.83 Å.", "DFT ends in this structure both from the starting structure and from a learned potential's guess.", "Formation energy: −2.515 eV per atom, from bcc Ba (space group Im-3m), hcp Dy (space group P6_3/mmc), fcc Cu (space group Fm-3m) and O₂ molecules.", "Magnetism: antiferromagnetic, with no net moment. Spins are opposed in half of the Cu–Cu pairs at 5.15 Å and in all at 5.75 Å. The spins form alternating (011) layers, 4.5 Å apart. The moments within atomic spheres, whose radii are about 0.4 of each atom's shortest bond and so grow with it, are Cu ±0.54, O2 ±0.09, O3 ±0.10 μB. Dy's 4f moment is left out, since its 4f electrons are held in the core.", "This is the lowest state found from 14 collinear starts. On the structure relaxed from parallel spins, rougher runs with fewer k-points give the states these energies in meV per Cu, by the share of Cu–Cu pairs that are opposed: this order (half at 5.15 Å, half at 5.91 Å, none at 6.19 Å and all at 7.35 Å), −17.5; half at 5.15 Å, half at 5.91 Å, none at 6.19 Å and none at 7.35 Å, −17.5; none at 5.15 Å, all at 5.91 Å, all at 6.19 Å and none at 7.35 Å, −13.7; half at 5.15 Å, half at 5.91 Å, half at 6.19 Å and all at 7.35 Å, −12.5; all at 5.15 Å, none at 5.91 Å, all at 6.19 Å and none at 7.35 Å, −11.2; parallel, 0. With the full k-points, and relaxed only where that promised a gain, this state lies 18.1 meV per Cu below parallel spins. This order promised next to none, so its structure is the one to which the parallel start relaxed. The list leaves out further states, from −12.5 up.", "Band gap (RPBE): 0.87 eV, indirect. The least direct gap is 0.89 eV. That is in the zone of the magnetic cell, which is twice as large as the crystal's primitive cell and folds its bands."]}, "run_times": {"this_calculation": ["The learned potential PET-OMat, first guess at the structure, which DFT may not use (36 atoms): 8 s on 4 vCPUs (Intel Xeon).", "Our DFT code, RPBE single point, 10 runs (36 atoms): from 15 s (24 k-points, light settings) to 70 s (24 k-points, spin-polarised, light settings) on 4 vCPUs (AMD EPYC), summing to 7.7 min.", "Our DFT code, RPBE single point, 15 runs (spin-polarised): from 15 s (36 atoms, 24 k-points, light settings) to 1.7 min (72 atoms, 16 k-points, light settings) on 16 vCPUs, summing to 12 min.", "Our DFT code, RPBE relaxation, 2 runs (36 atoms, spin-polarised): 3.1 min (40 k-points, 8 steps) and 3.3 min (24 k-points, 7 steps) on 16 vCPUs.", "Our DFT code, RPBE single point with band energies, 3 runs (72 atoms, 45 k-points, spin-polarised): from 85 s (bands at 10 k-points) to 9.1 min (bands at 39 k-points) on 16 vCPUs, summing to 16 min.", "Together these used 9.7 vCPU-hours."]}}